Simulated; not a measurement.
{"series": "Ions by the loss of H from BH₃₋ₙIₙ, in the gas", "what_changes": "the number of H ligands that I replaces, n", "about": "These values are gathered from the members' own records, and the series may have further members that aren't given here. A pair of members is compared in the methods that have both. The methods disagree on it if two put it in opposite orders, each by more than any stated margin, and it's otherwise too close to tell if one is within that margin. Signs are counted likewise. A percentage is null where the mean size is within the margin. Agreement between methods doesn't show that they're right.", "quantities": [{"quantity": "the threshold at 0 K of dissociative attachment, with the electron on what is lost, in eV", "methods_and_checks": ["A threshold is the least energy that an electron has to bring for the parts at rest, with no barrier or resonance calculated, and a negative one means that the step gives out energy. Single points in PySCF, in a triple-zeta basis with diffuse functions (quadruple zeta for CCSD(T)), on ωB97X-D3(BJ) structures, with a shared spin–orbit shift and, unless the value is vertical, zero-point energy. A member may never have been made. Each ion has the lowest form that any start reached. Other isomers weren't searched for, and may lie lower. Thresholds of attachment aren't checked against measurements."], "members": [{"member": "e⁻ + BH3 → BH2 + H⁻", "ωB97M-V": 3.76, "PBE0-D3(BJ)": 3.73, "r²SCAN-D4": 3.6, "B2GP-PLYP-D3(BJ)": 3.9, "CCSD(T)": 3.75}, {"member": "e⁻ + BH2I → BHI + H⁻", "ωB97M-V": 3.71, "PBE0-D3(BJ)": 3.66, "r²SCAN-D4": 3.51, "B2GP-PLYP-D3(BJ)": 3.83, "CCSD(T)": 3.67}, {"member": "e⁻ + BHI2 → BI2 + H⁻", "ωB97M-V": 3.62, "PBE0-D3(BJ)": 3.55, "r²SCAN-D4": 3.39, "B2GP-PLYP-D3(BJ)": 3.72, "CCSD(T)": 3.56}], "agreement": {"margin": 0.05, "all methods": {"on_each_member's_sign": {"agree": 3, "disagree": 0}, "on_each_pair's_order": {"agree": 2, "disagree": 0, "too_close_to_tell": 1}}, "PBE0-D3(BJ) against ωB97M-V": {"on_each_member's_sign": {"agree": 3, "disagree": 0}, "on_each_pair's_order": {"agree": 2, "disagree": 0, "too_close_to_tell": 1}, "mean_difference": -0.05, "mean_absolute_difference_as_percent_of_the_mean_size": 1.4, "mean_absolute_difference_in_changes_between_members_as_percent_of_their_mean_size": 28.6}, "r²SCAN-D4 against ωB97M-V": {"on_each_member's_sign": {"agree": 3, "disagree": 0}, "on_each_pair's_order": {"agree": 2, "disagree": 0, "too_close_to_tell": 1}, "mean_difference": -0.197, "mean_absolute_difference_as_percent_of_the_mean_size": 5.3, "mean_absolute_difference_in_changes_between_members_as_percent_of_their_mean_size": 50.0}, "B2GP-PLYP-D3(BJ) against ωB97M-V": {"on_each_member's_sign": {"agree": 3, "disagree": 0}, "on_each_pair's_order": {"agree": 2, "disagree": 0, "too_close_to_tell": 1}, "mean_difference": 0.12, "mean_absolute_difference_as_percent_of_the_mean_size": 3.2, "mean_absolute_difference_in_changes_between_members_as_percent_of_their_mean_size": 28.6}, "CCSD(T) against ωB97M-V": {"on_each_member's_sign": {"agree": 3, "disagree": 0}, "on_each_pair's_order": {"agree": 2, "disagree": 0, "too_close_to_tell": 1}, "mean_difference": -0.0367, "mean_absolute_difference_as_percent_of_the_mean_size": 1.0, "mean_absolute_difference_in_changes_between_members_as_percent_of_their_mean_size": 35.7}}}, {"quantity": "the threshold at 0 K of dissociative ionisation, in eV", "methods_and_checks": ["A threshold is the least energy that an electron has to bring for the parts at rest, with no barrier or resonance calculated, and a negative one means that the step gives out energy. Single points in PySCF, in a triple-zeta basis with diffuse functions (quadruple zeta for CCSD(T)), on ωB97X-D3(BJ) structures, with a shared spin–orbit shift and, unless the value is vertical, zero-point energy. A member may never have been made. Each ion has the lowest form that any start reached. Other isomers weren't searched for, and may lie lower. The check that follows covers only the members that are marked as within it. On 16 measured thresholds of dissociative ionisation (of halomethanes, three hydrides and three carbonyls), ωB97M-V is off by a mean of 0.25 eV (2.1%), which passes the limit of 3% that was set beforehand, as do its trends."], "members": [{"member": "e⁻ + BH3 → BH2⁺ + H + 2 e⁻", "ωB97M-V": 12.68, "PBE0-D3(BJ)": 12.74, "r²SCAN-D4": 12.83, "B2GP-PLYP-D3(BJ)": 12.61, "CCSD(T)": 12.69}, {"member": "e⁻ + BH2I → BHI⁺ + H + 2 e⁻", "ωB97M-V": 11.68, "PBE0-D3(BJ)": 11.66, "r²SCAN-D4": 11.67, "B2GP-PLYP-D3(BJ)": 11.57, "CCSD(T)": 11.64}, {"member": "e⁻ + BHI2 → BI2⁺ + H + 2 e⁻", "ωB97M-V": 11.12, "PBE0-D3(BJ)": 11.02, "r²SCAN-D4": 10.98, "B2GP-PLYP-D3(BJ)": 10.94, "CCSD(T)": 11.08}], "agreement": {"margin": 0.05, "all methods": {"on_each_member's_sign": {"agree": 3, "disagree": 0}, "on_each_pair's_order": {"agree": 3, "disagree": 0}}, "PBE0-D3(BJ) against ωB97M-V": {"on_each_member's_sign": {"agree": 3, "disagree": 0}, "on_each_pair's_order": {"agree": 3, "disagree": 0}, "mean_difference": -0.02, "mean_absolute_difference_as_percent_of_the_mean_size": 0.5, "mean_absolute_difference_in_changes_between_members_as_percent_of_their_mean_size": 10.3}, "r²SCAN-D4 against ωB97M-V": {"on_each_member's_sign": {"agree": 3, "disagree": 0}, "on_each_pair's_order": {"agree": 3, "disagree": 0}, "mean_difference": 0.0, "mean_absolute_difference_as_percent_of_the_mean_size": 0.8, "mean_absolute_difference_in_changes_between_members_as_percent_of_their_mean_size": 18.6}, "B2GP-PLYP-D3(BJ) against ωB97M-V": {"on_each_member's_sign": {"agree": 3, "disagree": 0}, "on_each_pair's_order": {"agree": 3, "disagree": 0}, "mean_difference": -0.12, "mean_absolute_difference_as_percent_of_the_mean_size": 1.0, "mean_absolute_difference_in_changes_between_members_as_percent_of_their_mean_size": 7.1}, "CCSD(T) against ωB97M-V": {"on_each_member's_sign": {"agree": 3, "disagree": 0}, "on_each_pair's_order": {"agree": 3, "disagree": 0}, "mean_difference": -0.0233, "mean_absolute_difference_as_percent_of_the_mean_size": 0.3, "mean_absolute_difference_in_changes_between_members_as_percent_of_their_mean_size": 3.2}}}, {"quantity": "the threshold at 0 K of dissociative attachment, with the electron on what remains, in eV", "methods_and_checks": ["A threshold is the least energy that an electron has to bring for the parts at rest, with no barrier or resonance calculated, and a negative one means that the step gives out energy. Single points in PySCF, in a triple-zeta basis with diffuse functions (quadruple zeta for CCSD(T)), on ωB97X-D3(BJ) structures, with a shared spin–orbit shift and, unless the value is vertical, zero-point energy. A member may never have been made. Each ion has the lowest form that any start reached. Other isomers weren't searched for, and may lie lower. Thresholds of attachment aren't checked against measurements."], "members": [{"member": "e⁻ + BH3 → BH2⁻ + H", "note": "The singlet of BH2⁻ lies too close to its triplet to be sure of its spin.", "ωB97M-V": 4.25, "PBE0-D3(BJ)": 3.91, "r²SCAN-D4": 3.8, "B2GP-PLYP-D3(BJ)": 4.26, "CCSD(T)": 4.22}, {"member": "e⁻ + BH2I → BHI⁻ + H", "ωB97M-V": 3.24, "PBE0-D3(BJ)": 3.24, "r²SCAN-D4": 3.27, "B2GP-PLYP-D3(BJ)": 3.32, "CCSD(T)": 3.18}, {"member": "e⁻ + BHI2 → BI2⁻ + H", "ωB97M-V": 2.42, "PBE0-D3(BJ)": 2.41, "r²SCAN-D4": 2.4, "B2GP-PLYP-D3(BJ)": 2.48, "CCSD(T)": 2.32}], "agreement": {"margin": 0.05, "all methods": {"on_each_member's_sign": {"agree": 3, "disagree": 0}, "on_each_pair's_order": {"agree": 3, "disagree": 0}}, "PBE0-D3(BJ) against ωB97M-V": {"on_each_member's_sign": {"agree": 3, "disagree": 0}, "on_each_pair's_order": {"agree": 3, "disagree": 0}, "mean_difference": -0.117, "mean_absolute_difference_as_percent_of_the_mean_size": 3.5, "mean_absolute_difference_in_changes_between_members_as_percent_of_their_mean_size": 18.6}, "r²SCAN-D4 against ωB97M-V": {"on_each_member's_sign": {"agree": 3, "disagree": 0}, "on_each_pair's_order": {"agree": 3, "disagree": 0}, "mean_difference": -0.147, "mean_absolute_difference_as_percent_of_the_mean_size": 5.0, "mean_absolute_difference_in_changes_between_members_as_percent_of_their_mean_size": 26.2}, "B2GP-PLYP-D3(BJ) against ωB97M-V": {"on_each_member's_sign": {"agree": 3, "disagree": 0}, "on_each_pair's_order": {"agree": 3, "disagree": 0}, "mean_difference": 0.05, "mean_absolute_difference_as_percent_of_the_mean_size": 1.5, "mean_absolute_difference_in_changes_between_members_as_percent_of_their_mean_size": 3.8}, "CCSD(T) against ωB97M-V": {"on_each_member's_sign": {"agree": 3, "disagree": 0}, "on_each_pair's_order": {"agree": 3, "disagree": 0}, "mean_difference": -0.0633, "mean_absolute_difference_as_percent_of_the_mean_size": 1.9, "mean_absolute_difference_in_changes_between_members_as_percent_of_their_mean_size": 3.8}}}]}